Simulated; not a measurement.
{"formula": "C14H24AuKN2O6S2", "space_group": "P-1", "property": "band gap", "method": {"name": "HSE06, without phonons or spin–orbit coupling, but for the values that name the coupling", "program": "dft"}, "notes": ["The change that spin–orbit coupling makes to the gap is from HSE06 made self-consistent with it.", "Coordinates of k are in the reciprocal axes of the conventional cell."], "values": {"band_gap_eV": 4.77, "gap_type": "indirect", "valence_top_at": "zone-boundary point k = (0, 0.5, 0)", "conduction_bottom_at": "Γ", "least_direct_gap_eV": 4.81, "least_direct_gap_at": "Γ", "band_gap_with_spin_orbit_eV": 4.74, "least_direct_gap_with_spin_orbit_eV": 4.77}, "structure": {"cell": {"a": 7.046, "b": 7.996, "c": 10.222, "alpha": 74.93, "beta": 70.05, "gamma": 72.86}, "sites": [["K", "1a", 0, 0, 0], ["Au", "1h", 0.5, 0.5, 0.5], ["C", "2i", 0.0759, 0.6638, 0.298], ["C", "2i", 0.1034, 0.823, 0.3355], ["C", "2i", 0.1126, 0.4241, 0.8127], ["C", "2i", 0.2309, 0.0822, 0.2393], ["C", "2i", 0.2804, 0.3546, 0.8854], ["C", "2i", 0.3358, 0.1885, 0.103], ["C", "2i", 0.3951, 0.7896, 0.6737], ["O", "2i", 0.079, 0.2801, 0.7733], ["O", "2i", 0.2048, 0.2411, 0.0137], ["O", "2i", 0.2052, 0.927, 0.2103], ["N", "2i", 0.2822, 0.817, 0.7838], ["H", "2i", 0.0304, 0.5102, 0.1164], ["H", "2i", 0.0299, 0.5676, 0.3947], ["H", "2i", 0.0485, 0.0976, 0.614], ["H", "2i", 0.0783, 0.162, 0.2882], ["H", "2i", 0.1605, 0.5237, 0.7184], ["H", "2i", 0.197, 0.7781, 0.4103], ["H", "2i", 0.2235, 0.5976, 0.2306], ["H", "2i", 0.3258, 0.045, 0.3125], ["H", "2i", 0.3166, 0.4679, 0.9067], ["H", "2i", 0.3616, 0.3057, 0.1259], ["H", "2i", 0.4221, 0.2812, 0.8182], ["H", "2i", 0.4881, 0.1108, 0.0517], ["S", "2i", 0.438, 0.2395, 0.4842]], "relaxed_in": "r²SCAN+rVV10", "starting_structure": "a measured one from the Crystallography Open Database"}, "ground_state": {"method": "r²SCAN+rVV10", "program": "dft", "energy_above_hull_meV_per_atom": 238, "band_gap_eV": 3.82, "band_gap_with_spin_orbit_eV": 3.78, "magnetic_order": "none"}, "notes_on_the_results": {"on_the_method": {"known_error": "In our tests on crystals other than halides to which it gave 4 to 6 eV, HSE06 missed 14 measured band gaps by 0.4 eV on average, nearly always too narrow, and 28 edges of absorption by as much, either way."}}, "run_times": {"this_property": ["HSE06 single point with band energies, 2 runs (50 atoms, 12 k-points): 28 s (bands at 1 k-point) and 33 s (bands at 6 k-points) on 16 vCPUs (AMD EPYC).", "HSE06+SOC single point with band energies (50 atoms, 12 k-points, bands at 1 k-point): 2.3 min on 32 vCPUs (AMD EPYC).", "Together these used 90 vCPU-minutes."]}}